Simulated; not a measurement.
{"formula": "Mn3TiS6", "space_group": "R3", "property": "electric field gradients and quadrupole couplings", "method": {"name": "r²SCAN", "program": "dft", "known_error": "In our tests on 74 crystals, none a known magnet or with a U, 83 quadrupole couplings lay typically 10% from the measured ones, but small ones can be far off, and in four salts with nearly degenerate d orbitals Fe's Mössbauer splittings were mostly 1.6 to 3 times too large."}, "notes": ["The gradients are for atoms at rest. Vzz is the tensor's principal value of largest size. A coupling is the size of eQVzz/h, for the isotope's tabulated quadrupole moment Q (Stone, IAEA, INDC(NDS)-0833, 2021). A site's number counts its element's sites in the structure's order.", "The gradients are those of the magnetic state, whose order, uneven filling of the orbitals or slight distortion can give a site a gradient or an asymmetry that the structure's symmetry forbids. Where it makes a site's atoms differ, the largest is given. An NQR line leaves out the hyperfine field of that order, which would split it.", "The remaining notes are on the crystal's structure and ground state.", "Without a U, r²SCAN can turn an insulating sulfide or selenide with moments into a metal, as r²SCAN did GaV₄S₈ in our tests, though most such metals had no gap in HSE06 either.", "r²SCAN can give a metal moments that are too large, or that the real one lacks, and can choose the wrong order."], "caution": "Some of these results are doubtful; see the notes after them.", "values": {"sites": {"Mn1": {"Vzz_1e21_V_per_m2": -0.48, "asymmetry": 0.0, "Vzz_axis": "along c", "isotope": "55Mn", "quadrupole_coupling_size_MHz": 3.87, "highest_NQR_line_MHz": 1.16}, "Mn2": {"Vzz_1e21_V_per_m2": 0.2, "asymmetry": 0.0, "Vzz_axis": "along c", "isotope": "55Mn", "quadrupole_coupling_size_MHz": 1.6, "highest_NQR_line_MHz": 0.48}, "Mn3": {"Vzz_1e21_V_per_m2": -0.18, "asymmetry": 0.0, "Vzz_axis": "along c", "isotope": "55Mn", "quadrupole_coupling_size_MHz": 1.44, "highest_NQR_line_MHz": 0.433}, "Ti": {"Vzz_1e21_V_per_m2": 0.81, "asymmetry": 0.0, "isotope": "49Ti", "quadrupole_coupling_size_MHz": 4.82, "highest_NQR_line_MHz": 1.03}, "S1": {"Vzz_1e21_V_per_m2": 5.65, "asymmetry": 0.75, "isotope": "33S", "quadrupole_coupling_size_MHz": 9.49, "highest_NQR_line_MHz": 5.17}, "S2": {"Vzz_1e21_V_per_m2": 6.46, "asymmetry": 1.0, "isotope": "33S", "quadrupole_coupling_size_MHz": 10.8, "highest_NQR_line_MHz": 6.25}}}, "structure": {"cell": {"a": 6.145, "c": 16.817}, "sites": [["Mn", "3a", 0, 0, 0], ["Mn", "3a", 0, 0, 0.1911], ["Mn", "3a", 0, 0, 0.495], ["Ti", "3a", 0, 0, 0.6857], ["S", "9b", -0.007, 0.3097, 0.0898], ["S", "9b", 0.015, 0.697, 0.5919]], "relaxed_in": "r²SCAN", "starting_structure": "a calculated one from the Alexandria database"}, "ground_state": {"method": "r²SCAN", "program": "dft", "energy_above_hull_meV_per_atom": 61, "magnetic_order": "ferromagnetic", "kind_of_order_is_decided_in_this_method": false}, "notes_on_the_results": {"notes": ["By Löwdin's projections, Mn1's d orbitals hold 5.33 electrons, and dxy + dx²−y² − (dxz + dyz)/2 − dz² is −0.02, with z along the axis of Vzz; Mn2's d orbitals hold 5.31 electrons, and dxy + dx²−y² − (dxz + dyz)/2 − dz² is −0.01, with z along the axis of Vzz; Mn3's d orbitals hold 5.32 electrons, and dxy + dx²−y² − (dxz + dyz)/2 − dz² is −0.01, with z along the axis of Vzz. These counts move charge from anions to cations, so they compare only between sites with like neighbours, and to about 0.03 electron. A positive imbalance makes Vzz more positive, but uneven p orbitals, which aren't counted, often outweigh it.", "At Ti, S1 and S2, a coarser mesh of k-points may change the gradient by up to a quarter, or by 0.04 × 10²¹ V/m² where it is small.", "Where the asymmetry is near 1, Vzz's sign and axis say little.", "The remaining notes are on the crystal's structure and ground state.", "The magnetic order is undecided, since the lowest states are too close to rank with confidence.", "The Mn and Ti ions lie on a symmetry axis and, by a rough count from the net moment, may have their d level partly filled, and no run started from a Jahn–Teller distortion that alternates from ion to ion. So r²SCAN could have missed a gap that needs such a distortion, or an order of the orbitals or charges."]}, "run_times": {"this_property": ["r²SCAN single point with electric field gradients, 2 runs (10 atoms, spin-polarised): 69 s (11×11×11 k-mesh) and 2.2 min (2,646 k-points) on 16 vCPUs (AMD EPYC).", "r²SCAN single point (10 atoms, 8×8×8 k-mesh, spin-polarised): 42 s on 16 vCPUs (AMD EPYC).", "Together these used 65 vCPU-minutes."]}}